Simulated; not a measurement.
{"formula": "C19H16O3", "space_group": "P-1", "property": "refractive index and optical absorption", "method": {"name": "r²SCAN+rVV10 by independent particles, moved to HSE06's gap, without excitons, local fields, phonons or spin–orbit coupling", "program": "dft", "known_error": "In our tests on three crystals of molecules or rare-gas atoms the refractive index was 6 to 9% too high, partly because their relaxed cells are denser than the measured ones."}, "notes": ["Local fields, which are strong in a molecule or a molecular ion, would lower the index most along its bonds, and can halve the birefringence, though they hardly changed a carbonate's.", "The onsets rest on HSE06's gap, which is too narrow in such crystals, and leave out excitons, which lower a real edge and so take back much of that error, or reverse it. In our two tests, that gap lay 0.3 and 0.4 eV above the measured edge of absorption."], "caution": "The crystal's structure or ground state is in some doubt; see the notes after the results.", "structure": {"cell": {"a": 8.878, "b": 8.585, "c": 10.025, "alpha": 106.52, "beta": 95.96, "gamma": 108.76}, "sites": [["C", "2i", -0.0006, 0.3236, 0.111], ["C", "2i", 0.0223, 0.0541, 0.3509], ["C", "2i", 0.0381, 0.1405, 0.7043], ["C", "2i", 0.0743, 0.7676, 0.2671], ["C", "2i", 0.1081, 0.4938, 0.224], ["C", "2i", 0.1242, 0.9016, 0.6282], ["C", "2i", 0.1388, 0.741, 0.5889], ["C", "2i", 0.2043, 0.2055, 0.7145], ["C", "2i", 0.2594, 0.0571, 0.6657], ["C", "2i", 0.2943, 0.7352, 0.5871], ["C", "2i", 0.3192, 0.3847, 0.7739], ["C", "2i", 0.3073, 0.4983, 0.9005], ["C", "2i", 0.326, 0.0897, 0.0347], ["C", "2i", 0.4135, 0.0521, 0.6638], ["C", "2i", 0.4295, 0.8888, 0.6236], ["C", "2i", 0.4489, 0.4467, 0.7101], ["C", "2i", 0.4202, 0.6668, 0.9614], ["C", "2i", 0.4509, 0.2707, 0.1022], ["C", "2i", 0.4399, 0.3831, 0.2296], ["H", "2i", 0.032, 0.6233, 0.5628], ["H", "2i", 0.0444, 0.6558, 0.986], ["H", "2i", 0.0667, 0.2366, 0.0847], ["H", "2i", 0.1068, 0.7413, 0.8521], ["H", "2i", 0.1542, 0.4728, 0.3201], ["H", "2i", 0.2122, 0.5654, 0.1885], ["H", "2i", 0.2187, 0.0923, -0.0283], ["H", "2i", 0.2099, 0.4509, 0.9523], ["H", "2i", 0.3096, 0.6104, 0.5605], ["H", "2i", 0.2847, 0.0314, 0.1145], ["H", "2i", 0.3721, 0.0048, 0.9613], ["H", "2i", 0.344, 0.3341, 0.2829], ["H", "2i", 0.4574, 0.3628, 0.6096], ["H", "2i", 0.4081, 0.7519, 0.0597], ["H", "2i", 0.4493, 0.1147, 0.3759], ["H", "2i", 0.522, 0.1688, 0.6941], ["O", "2i", 0.0124, 0.6008, 0.2637], ["O", "2i", 0.1613, 0.1587, 0.3759], ["O", "2i", 0.2103, 0.835, 0.2491]], "relaxed_in": "r²SCAN+rVV10", "starting_structure": "a measured one from the Crystallography Open Database"}, "values": {"refractive_index_at_long_wavelengths": 1.91, "electronic_permittivity": 3.67, "refractive_index_at_589_nm": 2.1, "refractive_index_at_589_nm_by_polarisation": {"at 14° from c": 1.63, "at 40° from a": 2.11, "at 50° from a": 2.46}, "birefringence_at_long_wavelengths": 0.543, "birefringence_at_589_nm": 0.823, "abbe_number": null, "onset_of_direct_absorption_at_1_per_μm_eV": 2.4, "onset_above_band_gap_eV": 0.05, "onset_of_direct_absorption_at_10_per_μm_eV": 2.65, "direct_absorption_at_589_nm_per_μm": 0, "efficiency_of_an_ideal_solar_cell_0.5_μm_thick_by_direct_absorption_percent": 14.4}, "ground_state": {"method": "r²SCAN+rVV10", "program": "dft", "energy_above_hull_meV_per_atom": 189, "magnetic_order": "none"}, "notes_on_the_results": {"notes": ["Every transition is moved up by 0.64 eV, which makes the least direct gap 2.35 eV, as in HSE06. That is also its band gap.", "The transition across r²SCAN+rVV10's least direct gap, at Γ, is forbidden or nearly so: its Kane energy 2|p|²/m is under 0.01 eV. The first transition at that point whose mean Kane energy is 1 eV or more lies 1.87 eV higher.", "Some polarisation reaches 1 per μm at 2.37 eV, and at 3.26 eV all of them do, a spread of 0.88 eV. The first polarisation lies at 58° from a and the last at 7° from c, 76° apart.", "Up to 9 eV, the mean ε₂, smoothed by 0.1 eV, has 5 peaks, of which the lowest in energy and the most prominent are 1.8 at 2.8 eV, 2.6 at 3.3 eV, 3.1 at 5.3 eV and 4.9 at 6.0 eV.", "The mean index rises by 0.3138 from 656 to 486 nm, for an Abbe number of 3.5, which doesn't count, since the crystal absorbs at or near those wavelengths.", "Sunlight (AM1.5G) offers 8.2 mA/cm² above the band gap of 2.35 eV, of which a film 500 nm thick on a mirror, with no reflection at its front, absorbs 7.6. With only the radiative loss of a perfect absorber with that gap, a film's efficiency would be 14.4%.", "The remaining notes are on the crystal's structure and ground state.", "Its volume ends 10% smaller and its cell's c ends 8% shorter than in the measured structure from which it began. The calculation leaves out thermal and zero-point expansion.", "In our tests on crystals of molecules, so narrow a gap in r²SCAN+rVV10 was typically 25 to 40% narrower than HSE06's, which may itself be too narrow."]}, "run_times": {"this_property": ["HSE06 single point with band energies (76 atoms, 18 k-points, bands at 6 k-points): 62 s on 32 vCPUs (Intel Xeon).", "r²SCAN+rVV10 single point with independent-particle optics (76 atoms, 36 k-points, 282 bands, k·p interpolation between the k-points): 90 s on 16 vCPUs (Intel Xeon).", "r²SCAN+rVV10 single point with independent-particle optics (76 atoms, 36 k-points, 1 k-point for the optics, 96 empty bands): 57 s on 16 vCPUs (Intel Xeon).", "Together these used 72 vCPU-minutes."]}}